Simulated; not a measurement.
{"formula": "Mg2IrAl3", "space_group": "P6_3/mmc", "property": "Bader charges", "method": {"name": "r²SCAN, with Bader's analysis of the density", "program": "our DFT code", "known_error": "In our tests on over 100 crystals, our DFT code's and VASP's mean charges of an element differed by 0.01 e in the median, and by about 0.3 e at most, in perchlorates, where our DFT code's match a calculation with all the electrons."}, "notes": ["A Bader charge is not an oxidation state: in a salt it's usually smaller, and in an alloy it also counts how the atoms share the space.", "Our own script averages the atoms' charges, and gives any maximum of the density on a bond between two like atoms of a non-metal or metalloid to those atoms.", "Electrons between the atoms, as in an electride, count as an atom's unless the density has a maximum there.", "The values leave out spin–orbit coupling."], "structure": {"cell": {"a": 5.222, "c": 8.443}, "sites": [["Mg", "4f", "1/3", "2/3", 0.056], ["Ir", "2a", 0, 0, 0], ["Al", "6h", 0.8353, 0.6706, 0.25]], "relaxed_in": "r²SCAN", "starting_structure": "a calculated one from the Alexandria database"}, "values": {"mean_charges_e": {"Mg": 1.6, "Ir": -5.03, "Al": 0.61}, "mean_basin_volumes_Å3": {"Mg": 6.2, "Ir": 43.3, "Al": 14.7}}, "ground_state": {"method": "r²SCAN", "program": "our DFT code", "energy_above_hull_meV_per_atom": 12, "magnetic_order": "none"}, "run_times": {"this_property": ["Our DFT code, r²SCAN single point with Bader charges (12 atoms, 600 k-points): 33 s on 4 vCPUs (AMD EPYC)."]}}